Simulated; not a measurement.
{"series": "Scattering at the faces of CuAl2 (θ phase), with one adsorbed H in the cell", "what_changes": "the face", "about": "These values are gathered from the members' own records, and the series may have further members that aren't given here. A pair of members is compared in the methods that have both. The methods disagree on it if two put it in opposite orders, each by more than any stated margin, and it's otherwise too close to tell if one is within that margin. Signs are counted likewise. A percentage is null where the mean size is within the margin. Agreement between methods doesn't show that they're right.", "quantities": [{"quantity": "the defect's cross-section, in Å²", "methods_and_checks": ["Plane-wave PAW DFT in the DFT code gave the probabilities with which the face reflects each Bloch state at the Fermi level of a half-infinite crystal into each other one. Boltzmann's equation then gave what that costs a current along the face, with the crystal's own band velocities and one mean free path for all states. Nothing is fitted. Structures were relaxed in r²SCAN (with rVV10 under a sheet), in cells about 1 nm wide, but for steps and ordered layers. A learned potential first relaxed any defects and roughness, and annealed or melted any cover that was laid at random, which may have ordered. All methods share those structures. Faces and their endings were chosen by their geometry, and not by their energies. drift_lost is 0 for a face that keeps every electron's velocity along it, and 1 for a diffuse one, and it passes 1 where electrons are turned back. One minus it is the specularity that gives a thick film the same resistivity under Fuchs' boundary condition on this crystal's own Fermi surface. That isn't the one that the free-electron formula would fit, nor the share that keeps its wavevector. The added resistivity times the thickness is for one such face on a film that is much thicker than the mean free path, and doesn't depend on that path. Both are means over the current's directions in the face, unless one is named. A point defect's cross-section is the rise in drift_lost over the flat bare face's, times the area for each defect. The atoms are frozen. Left out are roughness on scales beyond the cell, any conduction by surface states or by a covering layer itself, collisions while an electron lingers at the face, and a thin film's own quantised bands. This method missed its lab check. The main method differed from 14 measured rises in resistivity of thin single-crystal films, of 6 elemental metals, by a factor of 1.8 on average (all too low), with a guessed roughness or cover and the other face diffuse. In the one magnet it was over fourfold too low. It differed from 12 measured effects of covering or roughening a face by a factor of 2.0 on average, and on differences between one metal's covers did hardly better than predicting none. Nearly all of those measurements are from one laboratory. No compound has a firm check. Earlier calculations of scattering at faces missed too. For adsorbates in eight small cells, a cutoff of 570 eV, a thicker slab and a denser self-consistent mesh each moved drift_lost by at most 1.5%, four times the summed k-points by at most 3% (but one bare face's by 7%), and a deeper and finer relaxation by at most 6%. Cells 1.5 times as wide moved it by at most 3% for four rough faces and by +13% for an oxidised one, and raised four lone adsorbates' cross-sections by 0 to 23%. A smearing of 0.2 eV can itself change a face's reflections. Quantum wave packets, in tight-binding models fitted to DFT, were run on wide unrelaxed films 4 to 10 nm thick, with a lifetime of 15 fs. Their rise over the bulk's resistivity was the following multiple of this model's for the same finite film: 1.07 to 1.4 for rough Cu(111) and Cu(100), 1.4 to 1.6 for rough Rh(111), 1.6 to 2.4 for rough Mo(100), 0.8 to 0.9 for flat Cu(111), 1.2 to 1.3 for flat Rh(111), and 1.6 to 1.9 for flat Mo(100). On flat Cu(100) they gave a rise of 2 to 4%, where this model gives under 0.5%."], "members": [{"member": "CuAl2(110), ending in Al that lies 1.35 Å above the next layer, of Al (cut 1)", "note": "It has one in each 163 Å².", "r²SCAN": 8.9, "PBEsol": 8.3, "LAK": 8.9}, {"member": "CuAl2(100), ending in Al that lies 1.09 Å above the next layer, of Al", "note": "It has one in each 115 Å². In this cell the flat bare face is reconstructed, with its outermost atoms 0.49 Å rms off the crystal's period. It may differ in another cell or when warm.", "r²SCAN": 0.2, "PBEsol": -0.4, "LAK": 0.3}, {"member": "CuAl2(001), ending in Al", "note": "It has one in each 144 Å².", "r²SCAN": 6.3, "PBEsol": 6.6, "LAK": 6.0}], "agreement": {"margin": 1.5, "all methods": {"on_each_member's_sign": {"agree": 2, "disagree": 0, "too_close_to_tell": 1}, "on_each_pair's_order": {"agree": 3, "disagree": 0}}, "PBEsol against r²SCAN": {"on_each_member's_sign": {"agree": 2, "disagree": 0, "too_close_to_tell": 1}, "on_each_pair's_order": {"agree": 3, "disagree": 0}, "mean_difference": -0.3, "mean_absolute_difference_as_percent_of_the_mean_size": 9.7, "mean_absolute_difference_in_changes_between_members_as_percent_of_their_mean_size": 10.3}, "LAK against r²SCAN": {"on_each_member's_sign": {"agree": 2, "disagree": 0, "too_close_to_tell": 1}, "on_each_pair's_order": {"agree": 3, "disagree": 0}, "mean_difference": -0.0667, "mean_absolute_difference_as_percent_of_the_mean_size": 2.6, "mean_absolute_difference_in_changes_between_members_as_percent_of_their_mean_size": 4.6}}}, {"quantity": "the rise in resistivity times thickness for one defect on each nm², in µΩ cm nm", "methods_and_checks": ["Plane-wave PAW DFT in the DFT code gave the probabilities with which the face reflects each Bloch state at the Fermi level of a half-infinite crystal into each other one. Boltzmann's equation then gave what that costs a current along the face, with the crystal's own band velocities and one mean free path for all states. Nothing is fitted. Structures were relaxed in r²SCAN (with rVV10 under a sheet), in cells about 1 nm wide, but for steps and ordered layers. A learned potential first relaxed any defects and roughness, and annealed or melted any cover that was laid at random, which may have ordered. All methods share those structures. Faces and their endings were chosen by their geometry, and not by their energies. drift_lost is 0 for a face that keeps every electron's velocity along it, and 1 for a diffuse one, and it passes 1 where electrons are turned back. One minus it is the specularity that gives a thick film the same resistivity under Fuchs' boundary condition on this crystal's own Fermi surface. That isn't the one that the free-electron formula would fit, nor the share that keeps its wavevector. The added resistivity times the thickness is for one such face on a film that is much thicker than the mean free path, and doesn't depend on that path. Both are means over the current's directions in the face, unless one is named. A point defect's cross-section is the rise in drift_lost over the flat bare face's, times the area for each defect. The atoms are frozen. Left out are roughness on scales beyond the cell, any conduction by surface states or by a covering layer itself, collisions while an electron lingers at the face, and a thin film's own quantised bands. This method missed its lab check. The main method differed from 14 measured rises in resistivity of thin single-crystal films, of 6 elemental metals, by a factor of 1.8 on average (all too low), with a guessed roughness or cover and the other face diffuse. In the one magnet it was over fourfold too low. It differed from 12 measured effects of covering or roughening a face by a factor of 2.0 on average, and on differences between one metal's covers did hardly better than predicting none. Nearly all of those measurements are from one laboratory. No compound has a firm check. Earlier calculations of scattering at faces missed too. For adsorbates in eight small cells, a cutoff of 570 eV, a thicker slab and a denser self-consistent mesh each moved drift_lost by at most 1.5%, four times the summed k-points by at most 3% (but one bare face's by 7%), and a deeper and finer relaxation by at most 6%. Cells 1.5 times as wide moved it by at most 3% for four rough faces and by +13% for an oxidised one, and raised four lone adsorbates' cross-sections by 0 to 23%. A smearing of 0.2 eV can itself change a face's reflections. Quantum wave packets, in tight-binding models fitted to DFT, were run on wide unrelaxed films 4 to 10 nm thick, with a lifetime of 15 fs. Their rise over the bulk's resistivity was the following multiple of this model's for the same finite film: 1.07 to 1.4 for rough Cu(111) and Cu(100), 1.4 to 1.6 for rough Rh(111), 1.6 to 2.4 for rough Mo(100), 0.8 to 0.9 for flat Cu(111), 1.2 to 1.3 for flat Rh(111), and 1.6 to 1.9 for flat Mo(100). On flat Cu(100) they gave a rise of 2 to 4%, where this model gives under 0.5%."], "members": [{"member": "CuAl2(110), ending in Al that lies 1.35 Å above the next layer, of Al (cut 1)", "note": "It has one in each 163 Å².", "r²SCAN": 1.16, "PBEsol": 1.04, "LAK": 1.2}, {"member": "CuAl2(100), ending in Al that lies 1.09 Å above the next layer, of Al", "note": "It has one in each 115 Å². In this cell the flat bare face is reconstructed, with its outermost atoms 0.49 Å rms off the crystal's period. It may differ in another cell or when warm.", "r²SCAN": 0.04, "PBEsol": -0.05, "LAK": 0.04}, {"member": "CuAl2(001), ending in Al", "note": "It has one in each 144 Å².", "r²SCAN": 1.25, "PBEsol": 1.26, "LAK": 1.22}], "agreement": {"margin": 0.2, "all methods": {"on_each_member's_sign": {"agree": 2, "disagree": 0, "too_close_to_tell": 1}, "on_each_pair's_order": {"agree": 2, "disagree": 0, "too_close_to_tell": 1}}, "PBEsol against r²SCAN": {"on_each_member's_sign": {"agree": 2, "disagree": 0, "too_close_to_tell": 1}, "on_each_pair's_order": {"agree": 2, "disagree": 0, "too_close_to_tell": 1}, "mean_difference": -0.0667, "mean_absolute_difference_as_percent_of_the_mean_size": 9.0, "mean_absolute_difference_in_changes_between_members_as_percent_of_their_mean_size": 10.7}, "LAK against r²SCAN": {"on_each_member's_sign": {"agree": 2, "disagree": 0, "too_close_to_tell": 1}, "on_each_pair's_order": {"agree": 2, "disagree": 0, "too_close_to_tell": 1}, "mean_difference": 0.00333, "mean_absolute_difference_as_percent_of_the_mean_size": 2.9, "mean_absolute_difference_in_changes_between_members_as_percent_of_their_mean_size": 5.8}}}]}